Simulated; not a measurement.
{"formula": "CaV2O6", "space_group": "C2/m", "property": "point defect", "of": {"defect": "V on Ca's site"}, "method": {"name": "r²SCAN supercell at one k-point, searched from several starting structures in PBEsol, relaxed in VASP, given its energies by single points in our DFT code, corrected for its size, and set against HSE06's band edges", "program": "VASP 6.6.1 for the supercells' structures, with our DFT code for their energies, our DFT code for the band edges and the permittivity, and pydefect 0.10.1 for the correction", "known_error": "This sort of defect wasn't checked systematically, but donors' levels deeper than 0.1 eV were 0.4 eV from measured ones on average, and anion vacancies' 0.6 eV; formation energies were 0.5 eV off for Schottky and Frenkel pairs, nearly all in halides, and a like calculation of neutral oxygen vacancies was 0.8 eV off. All those tests but the oxygen vacancies' had VASP's energies for the supercells, and not our DFT code's. The cells weren't relaxed again in our DFT code, which would usually change the energies only slightly. A capture's relaxation and emission peak are more sensitive to that."}, "notes": ["Charges from +3 to −3 were calculated, in a supercell of 54 atoms whose images lie 9.5 Å apart. There, at one mean-value k-point, away from Γ, VASP relaxed 34 defect structures with PBEsol, and then, with r²SCAN, the best at each charge that the defect held. A relaxation stops, often at its first step in the second functional, once it is predicted to gain under 4 meV more in the first or 8 meV in the second, and that gain is counted. One that runs out of steps may have up to 50 meV left. The size correction (after Kumagai and Oba) uses a static permittivity of 7.4 to 17.5 by axis.", "Where V has a partly filled d or f shell, its levels are less sure, since r²SCAN misplaces such a shell.", "The remaining notes are on the crystal's structure and ground state.", "In our tests on thirteen oxides of pentavalent V, the gap in r²SCAN was from 13% narrower than the measured one to 30% wider, and more often wider."], "caution": "The crystal's structure or ground state is in some doubt; see the notes after the results.", "structure": {"cell": {"a": 10.114, "b": 3.636, "c": 7.131, "beta": 103.5}, "sites": [["Ca", "2a", 0, 0, 0], ["V", "4i", 0.2362, 0, 0.6712], ["O", "4i", 0.0902, 0, 0.7284], ["O", "4i", 0.246, 0, 0.3964], ["O", "4i", 0.3601, 0, 0.874]], "relaxed_in": "r²SCAN", "starting_structure": "a calculated one from the Materials Project"}, "values": {"host_band_gap_eV": 4.51, "stable_charges": [3, 2, 1, 0, -1], "transition_levels": [{"charges": "+3/+2", "above_valence_band_eV": 1.27, "below_conduction_band_eV": 3.24}, {"charges": "+2/+1", "above_valence_band_eV": 2.15, "below_conduction_band_eV": 2.36}, {"charges": "+1/0", "above_valence_band_eV": 3.25, "below_conduction_band_eV": 1.26}, {"charges": "0/-1", "above_valence_band_eV": 3.84, "below_conduction_band_eV": 0.67}], "formation_energy_with_fermi_level_at_valence_band_top_eV": {"+3": -5.79, "+2": -4.52, "+1": -2.37, "0": 0.88, "-1": 4.72}, "formation_energy_with_fermi_level_in_mid_gap_eV": -0.11, "growth_for_these_energies": {"favours_the_defect": "most", "chemical_potentials_from_elements_at_0_K_eV": {"V": -4.54, "Ca": -6.13}, "in_equilibrium_with": ["solid Ca₂V₂O₇ from the Materials Project", "solid V₆O₁₃ from the Materials Project"]}, "opposite_growth": {"chemical_potentials_from_elements_at_0_K_eV": {"V": -6.02, "Ca": -6.72}, "in_equilibrium_with": ["O₂ gas at 1000 K and 1 bar", "solid Ca₂V₂O₇ from the Materials Project"], "adds_to_formation_energy_eV": 0.89}, "unpaired_electrons": {"+3": 0, "+2": 1, "+1": 2, "0": 3, "-1": 4}, "capture_of_a_carrier": {"charge_before": 2, "captures": "electron", "zero_phonon_line_eV": 2.36, "relaxation_energy_eV": 0.5, "mean_phonon_energy_meV": 78, "huang_rhys_factor": null, "classical_barrier_to_nonradiative_capture_eV": null, "emission_peak_if_radiative_eV": 1.86, "emission_width_at_300_K_eV": 0.49}}, "ground_state": {"method": "r²SCAN", "program": "our DFT code", "energy_above_hull_meV_per_atom": 0, "magnetic_order": "none"}, "notes_on_the_results": {"notes": ["Aligned by the mean electrostatic potential, HSE06's valence-band top lies 0.72 eV below r²SCAN's, and its conduction-band bottom 0.63 eV above r²SCAN's, whose gap is 3.16 eV with the supercell's settings. Unless it is said below, a deep level stays put while those edges move, so its depth changes by that edge's shift.", "The formation energies and levels are from single points in our DFT code with r²SCAN, at the same k-point, on the structures that VASP relaxed: the perfect cell's and the defect's at charges of +3, +2, +1, 0 and −1. The elements' energies are our DFT code's too, as the chemical potentials are. The structures, the spins, the orbitals that decide which states count and the relaxation that follows a capture are VASP's. So are r²SCAN's own gap and band edges above, and the energy by which the perfect crystal traps a carrier, which therefore compares only roughly with the energies here.", "At a charge of +3, it has 6 O at 1.84 to 1.98 Å, where Ca had 6 O at 2.34 Å. At a charge of +2, with one unpaired electron and 67% of the atoms' spin on one V, it has 6 O at 1.88 to 2.02 Å, where Ca had 6 O at 2.34 Å. At a charge of +1, with two unpaired electrons and 64% of the atoms' spin on one V, it has 6 O at 1.97 to 2.01 Å, where Ca had 6 O at 2.34 Å. At a charge of 0, with three unpaired electrons and 53% of the atoms' spin on one V, it has 6 O at 2.02 Å, where Ca had 6 O at 2.34 Å. At a charge of −1, with four unpaired electrons and 38% of the atoms' spin on one V, it has 6 O at 2.00 to 2.04 Å, where Ca had 6 O at 2.34 Å.", "At a charge of +2 the defect can capture an electron from the conduction-band bottom, which frees 2.36 eV. The atoms then move, by 1.1 amu^½ Å in mass-weighted distance, and give 0.50 eV to phonons, so the emission peaks at 1.86 eV. Of that relaxation, 0.27 eV is the correction for the cell's size, mostly for the ions' polarisation beyond it. The motion and its forces are only those within the cell. By the forces that set off that motion, the phonons' mean energy is 78 meV. That makes the band 0.46 eV wide at half its height in the cold, and 0.49 eV at 300 K. The classical barrier to capture and the Huang–Rhys factor are too sensitive to the small forces that were left on the initial structure to be given. Any error in HSE06's gap passes into these energies. Stiff modes rule the phonons' mean energy, so a Huang–Rhys factor made from it would be a lower bound. This isn't the light of a transition within V's own d or f shells, which wasn't calculated. The electron is taken from its band's edge, though by this method it first traps itself in this crystal, by 0.58 eV, which would lower the zero-phonon line by as much. In our tests in GaN, this method's emission peaks were 0.15 to 0.9 eV too low.", "O₂ is taken as no richer than at 1000 K and 1 bar, and all else is at 0 K. With the Fermi level less than 2.37 eV above the valence-band top its energy is below zero, so it would form until it had pushed the Fermi level back.", "By this method, the last electron at a charge of −1 is bound hardly more deeply, if at all, than one that traps itself in the perfect crystal, which gains 0.58 eV with its self-interaction avoided. So it may belong or pass to the host, and that charge may not be stable. Places off the site weren't searched at a charge of +3, and so small an ion may lie lower at one. Only the nearest neighbours are listed, so longer bonds may be left out. In such a compound of V, HSE06's gap may be too wide as well as too narrow, and the levels' depths err with it. The edges' error also passes into the formation energies of charged states, and of those with a shallow or localised carrier.", "The remaining notes are on the crystal's structure and ground state.", "Only estimates put some other structures of this formula higher, so one may still be lower. They rest partly on stored DFT results in our DFT code's r²SCAN and our DFT code's r²SCAN+rVV10, shifted by a fit to the scale of our DFT code's r²SCAN, and partly on a structure that a learned potential relaxed, and DFT didn't."]}, "run_times": {"this_property": ["Our DFT code, r²SCAN single point, 7 runs: from 4 s (9 atoms, 100 k-points) to 54 s (54 atoms, 1 k-point, spin-polarised, charged cell) on 4 vCPUs, summing to 4.6 min.", "Our DFT code, HSE06 single point with band energies (9 atoms, 50 k-points, bands at 4 k-points): 35 s on 16 vCPUs (AMD EPYC).", "Our DFT code, r²SCAN single point with band energies (9 atoms, 162 k-points, bands at 4 k-points): 9 s on 4 vCPUs (AMD EPYC).", "Our DFT code, r²SCAN DFPT Γ-point phonons, permittivity and Born charges with their ground state (9 atoms, 100 k-points, 100-point k-mesh for the density and further k-points of its own for the field's response): 62 s on 4 vCPUs (Intel Xeon Platinum 8488C).", "pydefect, finite-size charge corrections, 36 runs: 2 to 3 s each on 4 vCPUs (AMD EPYC), summing to 81 s.", "Its runs, timed or not, include those on the perfect crystal, and any on an element, but not those behind its hull of competing phases."]}}